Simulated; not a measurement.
{"formula": "BaPaBr6", "space_group": "C2/m", "property": "effective masses", "method": {"name": "r²SCAN+rVV10 without spin–orbit coupling or phonons, as the bare bands' conductivity masses, averaged over each edge's carriers at 300 K", "program": "The DFT code and BoltzTraP2 26.3.1"}, "notes": ["A carrier's mass is the harmonic mean over directions.", "The distance to the next band is the least at one k-point, among the states within 0.1 eV of the edge.", "A density-of-states mass is that of one band with both spins which would hold as many carriers.", "The moments are held in their order, which a real crystal may have lost at 300 K. Another order, even of nearly the same energy, can halve or double a heavy mass.", "Values are capped at 50 mₑ. A heavier mass is only rough, and the interpolation's noise can make it far too light.", "In reality an actinide's 5f bands are much changed by spin–orbit coupling and by correlation, which are left out, so the figures for any edge that is made of them are only a rough guide.", "Coordinates of k are in the reciprocal axes of the conventional cell.", "The remaining notes are on the crystal's structure and ground state.", "Few compounds of Pa have been made, so a missing competing phase is likelier than usual.", "A partly filled 5f shell has several states in r²SCAN, and a calculation can end in one that is up to 0.1 eV per atom above the lowest, with another gap and another ranking of the magnetic orders.", "r²SCAN puts the filled 5f levels of protactinium too high and the empty ones too low, so the real gap may be much wider than r²SCAN's, as it was by 1.5 to 2 eV in our tests of three dioxides.", "With spin–orbit coupling a gap in r²SCAN+rVV10 is usually too narrow, so it needn't be nearer the real one than the gap without.", "r²SCAN+rVV10 can choose the wrong magnetic order, or give one to a crystal that really has none."], "caution": "Some of these results are doubtful; see the notes after them.", "structure": {"cell": {"a": 7.718, "b": 11.376, "c": 7.223, "beta": 104.54}, "sites": [["Ba", "2a", 0, 0, 0], ["Pa", "2d", 0, 0.5, 0.5], ["Br", "4i", 0.225, 0, 0.6858], ["Br", "8j", 0.1868, 0.3292, 0.7541]], "relaxed_in": "r²SCAN+rVV10", "starting_structure": "a calculated one from the Alexandria database"}, "values": {"electron_mass_mₑ": 8.7, "electron_masses_by_direction_mₑ": {"at 3° from [101]": 4.3, "along [10−1]": 13, "along b": 31}, "electron_mass_within_layers_mₑ": 6.4, "electron_density_of_states_mass_mₑ": 5.7, "effective_density_of_conduction_states_at_300_K_per_cm3": 3.4e+20, "conduction_bottom_at": "zone-boundary point k = (0, 0, 0.5)", "distance_to_the_next_conduction_band_of_its_spin_eV": 0.0, "distance_to_the_conduction_bottom_of_the_other_spin_eV": 0.46, "hole_mass_mₑ": "over 50", "hole_masses_by_direction_mₑ": {"along b": "over 50", "at 9° from the normal to the ab plane": "over 50", "at 9° from a": "over 50"}, "hole_mass_within_layers_mₑ": "over 50", "hole_density_of_states_mass_mₑ": 21, "effective_density_of_valence_states_at_300_K_per_cm3": 2.4e+21, "valence_top_at": "Γ", "distance_to_the_next_valence_band_of_its_spin_eV": 2.13, "distance_to_the_valence_top_of_the_other_spin_eV": 2.15}, "ground_state": {"method": "r²SCAN+rVV10", "program": "dft", "energy_above_hull_meV_per_atom": 57, "magnetic_order": "ferromagnetic", "kind_of_order_is_decided_in_this_method": false}, "notes_on_the_results": {"notes": ["The valence band comes within 0.02 eV of its top at the zone-boundary point k = (0, 0, 0.5) too.", "Holes, whose edge lies at Γ: 760 mₑ along b, 970 at 9° from the normal to the ab plane and 1200 at 9° from a, with a harmonic mean of 940. Within the layers the mass runs from 970 mₑ at 9° from the normal to the ab plane to 1200 at 9° from a, with a harmonic mean of 1100. Their band comes within 0.02 eV of that edge at the zone-boundary point k = (0, 0, 0.5), where the gap counts as direct. Their density-of-states mass, that of one band with both spins which would hold as many carriers as all their valleys do, is 20.8 mₑ. At the edge's own wavevector, the next band of its spin lies 2.37 eV lower. Among the states within 0.1 eV of the edge, that vertical distance falls to about 2.13 eV. The other spin's edge lies about 2.15 eV lower.", "HSE06 puts the conduction bottom at zone-boundary point k = (0, 1, 0.5), so the electrons' masses may differ from these.", "The gap of these bands, 1.16 eV, is well under HSE06's, 3.22, so their edges may be other states than the real ones, or have other shapes.", "The remaining notes are on the crystal's structure and ground state.", "The ground state's moments on protactinium are the spins alone, without the orbital moments that spin–orbit coupling brings. The real moments on protactinium, and their order, may be quite different, or they may vanish.", "The magnetic order is undecided, since the lowest states are too close to rank with confidence.", "The gap depends on the order: in r²SCAN+rVV10 and on the same k-points, another state, with opposed spins and no net moment, has a gap that is 0.07 eV wider."], "on_the_method": {"known_error": "We have no test on magnets or on bands as narrow as its electrons' and holes', whose masses depend strongly on the functional, and whose real carriers often hop as small polarons."}}, "run_times": {"this_property": ["r²SCAN+rVV10 single point with band energies, 4 runs (8 atoms, 128 k-points, spin-polarised): from 14 s (bands at 55 k-points) to 45 s (bands at 320 k-points) on 16 vCPUs, summing to 1.9 min.", "BoltzTraP2, band interpolation and Boltzmann transport (8 atoms, 7 bands, 308 irreducible k-points): 4 s on 4 vCPUs (AMD EPYC).", "Together these used 31 vCPU-minutes."]}}